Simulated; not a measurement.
{"formula": "Pd2Cu3Zn3", "space_group": "Pmmm", "property": "electric field gradients and quadrupole couplings", "method": {"name": "r²SCAN", "program": "our DFT code", "known_error": "In our tests on 74 crystals, 83 quadrupole couplings of various elements lay typically 10% from the measured ones, and within 25% four times in five, though small ones can be far off."}, "notes": ["The gradients are for atoms at rest. Vzz is the tensor's principal value of largest size. A coupling is the size of eQVzz/h, for the isotope's tabulated quadrupole moment Q (Stone, IAEA, INDC(NDS)-0833, 2021). A site's number counts its element's sites in the structure's order.", "The gradient at Pd is what is left of large parts that cancel. In our repeats of gradients over 0.3 × 10²¹ V/m² that passed our other checks, our DFT code's and VASP's sizes differed by over a quarter at 3 of 36 sites of Pd and 12 of 55 of Pt."], "caution": "Some of these results are doubtful; see the notes after them.", "structure": {"cell": {"a": 3.76, "b": 3.794, "c": 7.297}, "sites": [["Pd", "2q", 0, 0, 0.2514], ["Cu", "1e", 0, 0.5, 0], ["Cu", "2t", 0.5, 0.5, 0.2455], ["Zn", "1b", 0.5, 0, 0], ["Zn", "1d", 0.5, 0, 0.5], ["Zn", "1g", 0, 0.5, 0.5]], "relaxed_in": "r²SCAN", "starting_structure": "a calculated one from the Alexandria database"}, "values": {"sites": {"Pd": {"Vzz_1e21_V_per_m2": -2.71, "asymmetry": 0.87, "isotope": "105Pd", "quadrupole_coupling_size_MHz": 43.3, "highest_NQR_line_MHz": 11.7}, "Cu1": {"Vzz_1e21_V_per_m2": 2.75, "asymmetry": 0.91, "Vzz_axis": "along a", "isotope": "63Cu", "quadrupole_coupling_size_MHz": 14.7, "highest_NQR_line_MHz": 8.27}, "Cu2": {"Vzz_1e21_V_per_m2": 3.3, "asymmetry": 0.43, "Vzz_axis": "along c", "isotope": "63Cu", "quadrupole_coupling_size_MHz": 17.5, "highest_NQR_line_MHz": 9.04}, "Zn1": {"Vzz_1e21_V_per_m2": 2.12, "asymmetry": 0.31, "isotope": "67Zn", "quadrupole_coupling_size_MHz": 6.27, "highest_NQR_line_MHz": 1.85}, "Zn2": {"Vzz_1e21_V_per_m2": 3.06, "asymmetry": 0.38, "isotope": "67Zn", "quadrupole_coupling_size_MHz": 9.02, "highest_NQR_line_MHz": 2.63}, "Zn3": {"Vzz_1e21_V_per_m2": 3.36, "asymmetry": 0.62, "isotope": "67Zn", "quadrupole_coupling_size_MHz": 9.92, "highest_NQR_line_MHz": 2.79}}}, "ground_state": {"method": "r²SCAN", "program": "our DFT code", "energy_above_hull_meV_per_atom": 32, "magnetic_order": "none"}, "notes_on_the_results": {"notes": ["By Löwdin's projections, Cu1's d orbitals hold 9.82 electrons, and dxy + dx²−y² − (dxz + dyz)/2 − dz² is 0.00, with z along the axis of Vzz; Cu2's d orbitals hold 9.81 electrons, and dxy + dx²−y² − (dxz + dyz)/2 − dz² is 0.00, with z along the axis of Vzz. These counts move charge from anions to cations, so they compare only between sites with like neighbours, and to about 0.03 electron. A positive imbalance makes Vzz more positive, but uneven p orbitals, which aren't counted, often outweigh it.", "At Pd, Zn1, Zn2 and Zn3, a coarser mesh of k-points may change the gradient by up to a quarter, or by 0.04 × 10²¹ V/m² where it is small.", "Where the asymmetry is near 1, Vzz's sign and axis say little."]}, "run_times": {"this_property": ["Our DFT code, r²SCAN single point with electric field gradients, 2 runs (8 atoms): 24 s (1,728 k-points) and 26 s (3,600 k-points) on 16 vCPUs (AMD EPYC).", "Our DFT code, r²SCAN single point (8 atoms, 810 k-points): 41 s on 4 vCPUs (AMD EPYC).", "Together these used 16 vCPU-minutes."]}}